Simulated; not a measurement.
{"formula": "Cu3Sn", "space_group": "Fm-3m", "property": "shifts of the vibrations at Γ with pressure", "method": {"name": "harmonic modes at Γ, from force constants by perturbation theory in r²SCAN, in cells with 2% less and more volume, with the shape and atoms relaxed", "program": "The DFT code, with our own scripts for the modes and their slopes", "known_error": "In our only test on a metal, Sb, the slope was nearly twice the measured one, while in 14 insulators without moments, half of 62 measured slopes, all under 10 cm⁻¹ per GPa, were met within 0.4."}, "notes": ["A Grüneisen parameter is −d ln ν/d ln V, and a slope is that times the frequency over the bulk modulus, both at zero pressure and 0 K.", "In our tests, two codes' Grüneisen parameters differed by up to 0.15 for lines above 170 cm⁻¹, and mostly by up to 0.4 for those from 90 to 150, and none under 90 was compared. For a line near 90 cm⁻¹ that pressure softens fast, they were −5.9 and −4.4.", "The k-points can move a metal's low modes far: in our tests a denser mesh raised one by half in one metal, and made a large imaginary one real in another.", "The values leave out spin–orbit coupling.", "The remaining notes are on the crystal's structure and ground state.", "r²SCAN puts grey tin, the reference for Sn, about 0.1 eV per atom too far below white tin, the metal (against the real difference in Mehl et al., arXiv:2010.07168). So a metal's formation energy can be about 0.1 eV too high for each Sn atom, as our fit to measured intermetallics also finds, with a wide scatter. That changes its energy above the hull only where elemental Sn is a competing phase."], "caution": "Some of these results are doubtful; see the notes after them.", "values": {"highest_mode_slope_cm-1_per_GPa": 3.3, "highest_mode_gruneisen_parameter": 2.22, "least_gruneisen_parameter_of_modes_from_50_cm-1": 2.22, "modes": [{"frequency_cm-1": 120, "symmetry": "T1u", "allowed_in": "infrared", "gruneisen_parameter": 3.5, "slope_cm-1_per_GPa": 3.3, "kinetic_energy_and_motion": "Cu 81%, Sn 19%"}, {"frequency_cm-1": 130, "symmetry": "T2g", "allowed_in": "Raman", "gruneisen_parameter": 3.0, "slope_cm-1_per_GPa": 3.2, "kinetic_energy_and_motion": "Cu 100%"}, {"frequency_cm-1": 186, "symmetry": "T1u", "allowed_in": "infrared", "gruneisen_parameter": 2.22, "slope_cm-1_per_GPa": 3.3, "kinetic_energy_and_motion": "Cu 57%, Sn 43%"}], "bulk_modulus_GPa": 125}, "measured": ["Measured on Cu3Sn (Pmmn): bulk modulus 113.8 GPa (ultrasonic pulse-echo)."], "structure": {"cell": {"a": 6.082}, "sites": [["Cu", "4a", 0, 0, 0], ["Cu", "8c", 0.25, 0.25, 0.25], ["Sn", "4b", 0.5, 0.5, 0.5]], "relaxed_in": "r²SCAN", "starting_structure": "a calculated one from the Materials Project"}, "ground_state": {"method": "r²SCAN", "program": "dft", "energy_above_hull_meV_per_atom": 89, "magnetic_order": "none"}, "notes_on_the_results": {"notes": ["If it's really a metal, free electrons largely hide the infrared lines.", "Its harmonic spectrum, by frozen waves, has a mode of 56i cm⁻¹ at X, so the crystal may distort at 0 K, and all of this is for the undistorted structure.", "The remaining notes are on the crystal's structure and ground state.", "Another structure of this formula, one from the Materials Project in space group P6_3/mmc, lies 62 meV per atom below the crystal."]}, "run_times": {"this_property": ["r²SCAN relaxation in a fixed cell, 3 runs (4 atoms, 16×16×16 k-mesh, 1 step): 6 to 13 s each on 4 vCPUs (AMD EPYC), summing to 31 s.", "r²SCAN DFPT Γ-point phonons with their ground state, 3 runs (4 atoms, 15×15×15 k-mesh): 1.9 to 2.2 min each on 16 vCPUs (AMD EPYC), summing to 6.2 min.", "Together these used 1.7 vCPU-hours."]}}